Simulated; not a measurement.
{"formula": "CsPb(HF2)3", "space_group": "R-3", "property": "refractive index and optical absorption", "method": {"name": "r²SCAN with spin–orbit coupling, by independent particles, with the shift that would give HSE06's gap without the coupling, and without excitons, local fields or phonons", "program": "dft", "known_error": "In our tests it missed 15 measured gaps of compounds of Tl, Pb or Bi by 0.4 eV on average, mostly too low, and eight refractive indices were 4% too high."}, "notes": ["Each transition is smeared by 0.1 eV, which limits how well an onset is placed.", "In our tests on five halides of Tl or Pb, HSE06's gap with the coupling was 0.4 to 1.0 eV narrower than the measured one.", "The remaining notes are on the crystal's structure and ground state.", "Without spin–orbit coupling, the gap in r²SCAN of a halide of Tl or Pb is typically about 10% too narrow.", "With spin–orbit coupling a gap in r²SCAN is usually too narrow, so it needn't be nearer the real one than the gap without."], "values": {"refractive_index_at_long_wavelengths": 1.53, "electronic_permittivity": 2.33, "refractive_index_at_589_nm": 1.54, "refractive_index_at_589_nm_by_polarisation": {"across c": 1.55, "along c": 1.54}, "birefringence_at_long_wavelengths": 0.008, "birefringence_at_589_nm": 0.009, "abbe_number": 44, "onset_of_direct_absorption_at_1_per_μm_eV": 5.87, "onset_above_band_gap_eV": 0.03, "onset_of_direct_absorption_at_10_per_μm_eV": 5.96, "direct_absorption_at_589_nm_per_μm": 0, "efficiency_of_an_ideal_solar_cell_0.5_μm_thick_by_direct_absorption_percent": 0.0}, "structure": {"cell": {"a": 8.159, "c": 8.879}, "sites": [["Cs", "3a", 0, 0, 0], ["Pb", "3b", 0, 0, 0.5], ["H", "9e", 0.5, 0, 0], ["F", "18f", 0.01, 0.231, 0.3151]], "relaxed_in": "r²SCAN", "starting_structure": "a calculated one from the Alexandria database"}, "ground_state": {"method": "r²SCAN", "program": "dft", "energy_above_hull_meV_per_atom": 56, "magnetic_order": "none"}, "notes_on_the_results": {"notes": ["Every transition is moved up by 0.94 eV, which without the coupling would make the least direct gap 6.84 eV, as in HSE06. The coupling narrows r²SCAN's least direct gap by 0.97 eV, to 4.94 eV, which the shift makes 5.87 eV. It narrows r²SCAN's band gap by 0.86 eV, and the same change turns the 6.70 eV in HSE06 into 5.84 eV.", "Up to 13 eV, the mean ε₂, smoothed by 0.1 eV, has 5 peaks, of which the lowest in energy and the most prominent are 2.6 at 6.2 eV, 2.5 at 8.3 eV, 1.4 at 9.8 eV and 1.3 at 10.6 eV.", "Without the coupling, by the same functional and shift, absorption would reach 1 per μm at 6.84 eV, which is 0.14 eV above its band gap of 6.70 eV; the index at 589 nm would be 1.53; the Abbe number would be 51.1; a film's efficiency would be 0.0%."]}, "run_times": {"this_property": ["HSE06 single point with band energies (11 atoms, 54 k-points, bands at 4 k-points): 15 s on 16 vCPUs (Intel Xeon).", "r²SCAN+SOC single point with band energies (11 atoms, 54 k-points, with a search for the band edges over many further k-points): 6 s on 16 vCPUs (Intel Xeon).", "r²SCAN+SOC single point with independent-particle optics (11 atoms, 81 k-points, 5,184-point k-mesh for the optics, 146 bands): 7.5 min on 16 vCPUs (Intel Xeon).", "r²SCAN single point with independent-particle optics (11 atoms, 81 k-points, 5,184-point k-mesh for the optics, 73 bands): 55 s on 16 vCPUs (Intel Xeon).", "r²SCAN single point with independent-particle optics (11 atoms, 5×5×5 k-mesh, 73 bands, k·p interpolation between the k-points): 26 s on 4 vCPUs (Intel Xeon).", "Together these used 2.4 vCPU-hours."]}}